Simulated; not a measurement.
{"material": "Fd-3m YPt₂(100) on Fm-3m Co(100)", "family": "joints between two conductors", "design": {"substrate": "Co Fm-3m", "film": "YPt2", "fit": 1}, "method": "One abrupt interface between two stoichiometric slabs in vacuum, at 0 K, with the film strained to the substrate. Indices are on the axes of each space group's standard setting. Each crystal was relaxed beforehand in r²SCAN+rVV10 in VASP. The learned potential PET-MAD ranked its faces and endings, and with D3 chose the arrangement, and but for magnetic metals and some other magnets set the film's thinning and inner displacements and each slab's far face, which DFT holds as they are. r²SCAN+rVV10 in our DFT code (PAW, 480 eV, dipole correction) relaxed up to 6 Å on each side of the interface, and the same atoms of each slab alone, for up to three pairs of endings. The values are those of the pair with the highest work of separation less the cost of its two cuts, which is the potential's less what the bare slabs gain in DFT.", "check_against_measurements": {"summary": "The works were compared with published values for 30 pairs. The 6 pairs of solid elements, whose values rest on estimated surface energies, were 0.27 J/m² off (root mean square), but the 24 of a metal on a carbide, nitride or boride, mostly measured as liquid drops and then raised by 28% (the median by which the solid metals' calculated surface energies exceed their liquids' measured surface tensions), were 1.3 J/m² too high on average, and their differences hardly beat predicting none (1.15 against 1.26 J/m²). The work functions of 41 faces, nearly all of elements, were 0.31 eV off, and 0.11 eV too low on average. Works between other compounds, and the distance, are unchecked. About a fifth of the library was added after this comparison: most of its magnets, ordered alloys and semimetals, every crystal of over 24 atoms, and those with Pr, Nd or a noble gas.", "properties": {"work of separation": {"bar": "missed, with an error in a change of 1.18 J/m², against a bar of 0.45 and 1.44 for predicting no change", "least_change_taken_as_resolved": "1.45 J/m²"}, "contact potential": {"bar": "missed, with an error in a change of 0.41 eV, against a bar of 0.30 and 0.82 for predicting no change", "least_change_taken_as_resolved": "0.45 eV"}}}, "warnings": ["Nothing tests how far the two crystals would react in time, or whether this interface could be grown. Other faces, endings or oxygen contents can give very different values."], "substrate": {"formula": "Co", "space_group": "Fm-3m", "lattice_lengths_A": [3.502, 3.502, 3.502], "face": "(100)", "cells_in_the_ending": 1, "outer_planes_before_relaxing": "Co, Co at 1.8 Å", "bare_work_function_eV": 4.47}, "film": {"formula": "YPt2", "space_group": "Fd-3m", "lattice_lengths_A": [7.633, 7.633, 7.633], "face": "(100)", "cells_in_the_ending": 1, "outer_planes_before_relaxing": "Pt₂, Y at 1.0 Å, Pt₂ at 1.9 Å, Y at 2.9 Å", "on_the_relaxed_bare_face": "each element's outermost atom lies at a depth of 0.0 Å for Pt and 0.7 Å for Y", "note": "The lattice lengths are the unstrained crystal's, and the bare levels the strained film's.", "bare_work_function_eV": 4.42}, "fit": "1 cell of YPt₂(100) on 5 of Co(100), with [01-1] along [01-3], in 30.7 Å² and 56 atoms; the film is strained by +2.6% and +2.6% in the plane and −2.5% along its normal", "values": {"work_of_separation_J_per_m2": 3.31, "shortest_distance_across_A": 2.5, "contact_potential_eV": -0.05}, "standard_errors": {}, "definitions": {"work_of_separation_J_per_m2": "The energy to part the interface into two relaxed slabs, with the film still strained.", "shortest_distance_across_A": "The shortest distance between an atom of the substrate and one of the film.", "contact_potential_eV": "The film's work function less the substrate's, on the bare faces that join."}, "search": ["the learned potential PET-MAD, with D3's dispersion, relaxed 30 placings of 3 pairs of endings, and has a work of separation of 3.82 J/m² for this one", "YPt₂ ends, before relaxing and in one cell of its face, in Pt₂, Y at 1.0 Å, Pt₂ at 1.9 Å, Y at 2.9 Å", "the potential has no spin, and was given Ni in place of Co", "in the search, ferromagnetic Co kept its bulk's structure throughout"], "other_endings": ["in the same DFT with YPt₂ ending in Y, Pt₂ at 1.0 Å, Y at 1.9 Å, Pt₂ at 2.9 Å, which ranks 0.42 J/m² behind: contact potential −1.38 eV and work of separation 2.90 J/m², with a bare work function of 3.10 eV for YPt₂ and Pt–Co nearest across (its joined cell's furthest atom, of Y, moved 0.52 Å)", "in the same DFT with YPt₂ ending in Pt, Y at 1.0 Å, Pt₂ at 1.9 Å, Y at 2.9 Å (the cut goes through a plane of Pt₂, and leaves it partly filled, with Pt), which ranks 0.44 J/m² behind: contact potential −0.52 eV and work of separation 2.82 J/m², with a bare work function of 3.96 eV for YPt₂ and Pt–Co nearest across (its joined cell's furthest atom, of Pt, moved 0.82 Å)"], "bonding": "shortest distance across 2.50 Å (Pt–Co, the film's atom first); contacts within 1.17 times their covalent radii and 0.7 Å of both atoms' shortest: Pt–Co 26.1 per nm² at 2.50–2.82 Å, Y–Co 13.0 per nm² at 3.09–3.11 Å", "structure": {"cell_A": [[2.476, 4.953, 0.0], [-4.953, 2.476, 0.0], [0.0, 0.0, 38.4]], "symbols": "Co Co Co Co Co Co Co Co Co Co Co Co Co Co Co Co Co Co Co Co Co Co Co Co Co Co Co Co Co Co Co Co Co Co Co Y Pt Pt Y Pt Pt Y Pt Pt Y Pt Pt Y Pt Pt Y Pt Pt Y Pt Pt", "substrate_atoms": 35, "positions_from_the_learned_potential_A": [[-2.48, 2.48, 7.11], [-1.24, 3.71, 8.87], [-2.48, 2.48, 10.62], [-1.24, 3.71, 12.37], [-2.48, 2.48, 14.12], [-1.24, 3.71, 15.87], [-2.48, 2.48, 17.62], [-2.48, 4.95, 7.11], [-1.24, 6.19, 8.87], [-2.48, 4.95, 10.62], [-1.24, 6.19, 12.37], [-2.48, 4.95, 14.12], [-1.24, 6.19, 15.87], [-2.48, 4.95, 17.62], [0.0, 0.0, 7.11], [-3.71, 3.71, 8.87], [0.0, 0.0, 10.62], [-3.71, 3.71, 12.37], [0.0, 0.0, 14.12], [-3.71, 3.71, 15.87], [0.0, 0.0, 17.62], [0.0, 2.48, 7.11], [1.24, 3.71, 8.87], [0.0, 2.48, 10.62], [1.24, 3.71, 12.37], [0.0, 2.48, 14.12], [1.24, 3.71, 15.87], [0.0, 2.48, 17.62], [0.0, 4.95, 7.11], [-1.24, 1.24, 8.87], [0.0, 4.95, 10.62], [-1.24, 1.24, 12.37], [0.0, 4.95, 14.12], [-1.24, 1.24, 15.87], [0.0, 4.95, 17.62], [-0.46, 2.71, 31.29], [-3.09, 2.36, 30.44], [-1.74, 5.02, 30.45], [1.19, 4.99, 29.45], [-3.94, 4.47, 28.93], [-1.46, 3.2, 28.46], [-1.28, 6.22, 27.65], [0.65, 3.71, 26.81], [-0.57, 1.25, 26.8], [-2.48, 3.72, 25.87], [0.0, 5.58, 24.94], [-2.48, 6.82, 24.94], [0.01, 2.47, 23.98], [-3.02, 2.46, 23.11], [-1.91, 5.0, 23.09], [1.25, 4.96, 22.16], [-3.79, 4.22, 21.31], [-1.15, 3.21, 21.31], [-1.24, 6.2, 20.01], [0.88, 3.68, 19.54], [-0.87, 1.27, 19.54]], "relaxed_positions_A": [[-2.48, 2.48, 7.11], [-1.24, 3.71, 8.87], [-2.48, 2.48, 10.62], [-1.24, 3.71, 12.37], [-2.48, 2.47, 14.11], [-1.25, 3.73, 15.86], [-2.44, 2.49, 17.62], [-2.48, 4.95, 7.11], [-1.24, 6.19, 8.87], [-2.48, 4.95, 10.62], [-1.24, 6.19, 12.37], [-2.48, 4.95, 14.11], [-1.24, 6.19, 15.87], [-2.51, 4.93, 17.62], [0.0, 0.0, 7.11], [-3.71, 3.71, 8.87], [0.0, 0.0, 10.62], [-3.71, 3.71, 12.37], [0.01, 0.0, 14.11], [-3.71, 3.7, 15.86], [0.01, -0.04, 17.59], [0.0, 2.48, 7.11], [1.24, 3.71, 8.87], [0.0, 2.48, 10.62], [1.24, 3.71, 12.37], [0.0, 2.48, 14.12], [1.25, 3.73, 15.85], [0.0, 2.48, 17.46], [0.0, 4.95, 7.11], [-1.24, 1.24, 8.87], [0.0, 4.95, 10.62], [-1.24, 1.24, 12.37], [-0.01, 4.95, 14.11], [-1.25, 1.23, 15.85], [-0.01, 4.99, 17.59], [-0.46, 2.7, 31.31], [-3.09, 2.35, 30.47], [-1.73, 5.01, 30.47], [1.19, 4.98, 29.47], [-3.94, 4.46, 28.95], [-1.46, 3.2, 28.49], [-1.28, 6.21, 27.68], [0.65, 3.7, 26.84], [-0.57, 1.24, 26.82], [-2.47, 3.72, 25.89], [0.0, 5.57, 24.96], [-2.47, 6.81, 24.96], [0.02, 2.48, 24.02], [-3.0, 2.46, 23.13], [-1.94, 5.01, 23.1], [1.24, 4.96, 22.19], [-3.81, 4.19, 21.33], [-1.12, 3.23, 21.34], [-1.24, 6.2, 20.16], [0.86, 3.65, 19.51], [-0.86, 1.31, 19.51]], "largest_force_eV_per_A": 0.036}, "run_times": ["structure search with the learned potential PET-MAD and D3 (56 atoms): 172 s on 16 vCPUs (AMD EPYC).", "r²SCAN+rVV10 relaxation of a slab in our DFT code, 7 runs (21 to 56 atoms): 27 to 922 s each on 16 vCPUs (AMD EPYC, Intel Xeon).", "r²SCAN+rVV10 single point of a slab in our DFT code, 7 runs (21 to 56 atoms): 35 to 663 s each on 16 vCPUs (AMD EPYC, Intel Xeon)."]}